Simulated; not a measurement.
{"material": "amorphous Sb₃₄Ge₂₉Te₃₇", "nominal_atomic_percent": {"Ge": 29.0, "Sb": 34.0, "Te": 37.0}, "how_its_cells_were_made": "A learned potential (a NEP) cooled 6 melts of about 100 atoms (starting temperature 1200 K) at 0.7 K/ps, under 0.3 GPa, and another, PET-MAD, annealed them. VASP, in r²SCAN+rVV10 without spin, then relaxed each glass's atoms and volume at 0 K. The melts were cooled under a load, which was chosen to bring six trial glasses near their measured densities. So fast a quench leaves more disorder than a real glass has, and the composition may really crystallise or unmix.", "cell": "Number 3 of 6. One cell's values scatter about the glass's.", "atoms_in_the_cell": {"Ge": 29, "Sb": 34, "Te": 37}, "structure": {"method": "A learned potential's quench, last relaxed in r²SCAN+rVV10 by our DFT code.", "cubic_cell_side_angstrom": 14.657, "positions_angstrom": {"Ge": [[1.76, 5.71, 13.94], [12.65, 7.06, 12.36], [5.91, 5.62, 12.73], [3.45, 11.86, 12.39], [0.21, 13.12, 14.12], [9.86, 9.94, 10.84], [14.17, 1.16, 5.26], [1.93, 13.47, 6.28], [1.1, 14.63, 10.52], [3.71, 14.16, 1.02], [7.44, 8.09, 3.29], [9.88, 3.1, 8.82], [6.45, 6.96, 6.74], [10.82, 3.57, 11.17], [6.05, 0.15, 0.44], [12.91, 7.35, 0.27], [4.72, 7.79, 12.91], [9.57, 0.85, 13.97], [8.68, 14.23, 11.35], [2.35, 7.55, 12.37], [4.14, 0.73, 9.08], [13.38, 7.89, 8.4], [8.81, 13.71, 6.83], [2.43, 11.31, 3.3], [1.85, 8.79, 6.33], [9.48, 14.56, 3.18], [9.39, 9.94, 7.09], [14.07, 6.48, 10.3], [8.35, 6.92, 5.19]], "Sb": [[2.49, 9.15, 8.95], [5.33, 9.33, 6.85], [7.47, 2.97, 7.61], [11.67, 4.37, 7.24], [14.42, 10.27, 9.06], [13.8, 3.77, 2.03], [11.46, 13.98, 7.1], [13.7, 0.34, 1.12], [1.6, 3.11, 7.85], [7.61, 6.67, 9.11], [8.47, 5.42, 13.86], [10.71, 6.41, 1.52], [11.74, 5.47, 4.04], [1.28, 10.01, 12.26], [10.74, 8.07, 5.6], [0.74, 10.6, 0.36], [5.75, 10.0, 4.1], [12.49, 3.96, 14.05], [6.72, 2.71, 0.89], [2.53, 1.0, 2.97], [6.64, 1.28, 9.77], [3.14, 8.63, 3.92], [10.84, 7.0, 8.22], [9.57, 9.04, 1.96], [4.06, 5.24, 3.39], [7.11, 11.31, 13.96], [2.07, 6.47, 9.97], [6.21, 6.33, 1.76], [12.55, 10.01, 0.38], [7.37, 9.67, 8.89], [1.32, 2.28, 0.75], [0.44, 13.68, 3.84], [0.4, 6.35, 1.57], [12.43, 12.2, 4.07]], "Te": [[4.02, 11.57, 0.94], [6.08, 13.86, 12.59], [2.87, 2.48, 10.54], [8.42, 2.85, 12.47], [4.52, 5.26, 6.18], [4.31, 8.14, 0.8], [11.02, 11.29, 8.72], [7.39, 13.17, 9.02], [8.6, 11.66, 5.22], [7.34, 13.25, 2.06], [5.56, 10.02, 11.78], [3.62, 1.45, 6.63], [5.37, 2.62, 3.36], [12.25, 1.23, 13.33], [11.28, 13.02, 1.67], [8.42, 8.61, 14.09], [0.32, 11.0, 6.32], [10.22, 6.22, 11.58], [9.51, 2.23, 1.68], [9.17, 4.47, 4.7], [13.84, 12.9, 11.71], [13.42, 4.05, 9.51], [11.56, 1.5, 5.11], [0.8, 3.39, 4.88], [4.01, 4.19, 14.09], [3.08, 12.93, 9.62], [10.9, 0.72, 9.51], [0.26, 3.97, 12.6], [13.2, 9.64, 3.2], [9.64, 12.0, 12.62], [14.45, 0.89, 8.0], [2.35, 14.52, 13.4], [0.02, 6.88, 6.34], [7.55, 0.93, 5.6], [5.55, 4.92, 10.18], [4.09, 12.69, 4.95], [12.38, 9.58, 11.8]]}}, "density": {"method": "The volume that VASP's r²SCAN+rVV10 gave after the learned potential's quench.", "known_error": "It was about 4% under the measured density in 32 chalcogenide glasses and films.", "g_per_cm3": 5.78}, "thermal_conductivity": {"method": "Calculated by the harmonic theory of Allen and Feldman, in r²SCAN+rVV10 without spin, by our plane-wave PAW DFT code. That relaxed the cell's atoms again at its volume, to 0.003 eV/Å, and found its force constants by perturbation theory, at 300 eV and Γ. They were interpolated to 4×4×4 wavevectors. The long-ranged forces of the Born charges are left out in this cell, where the filled and empty levels at that k-point, which may be a defect's, lie within 0.5 eV, and the levels there are smeared by 0.05 eV. A mode's diffusivity sums its couplings to the others by the heat flux, and we gave that sum's delta function a Gaussian's standard deviation of 0.3 meV, which is four spacings of the lower half of the modes. The modes have Bose–Einstein statistics, and the structure is frozen at every temperature. Anharmonicity, the long free paths of sound waves, any electrons' heat and a film's interfaces are left out.", "known_error": "It usually reads low, and it failed its check on changes. For about 35 chalcogenide glasses and films at room temperature, it gave a median of about 0.75 of the measured value, and 0.6 to 1.15 for eight in ten. Most bulk selenides read about 0.7, as did Ge₂Sb₂Te₅, the best-measured film, while one laboratory's films and two Te-rich glasses mostly read high. It followed the changes among bulk Ge–Ga–Se glasses, but among like tellurides it did worse than assuming none. Other temperatures are unchecked, and many such glasses soften or crystallise below 600 K.", "cautions": ["Some of these results are doubtful; see the notes after them."], "at_300_k_w_per_m_k": 0.165, "along_x_y_and_z_at_300_k_w_per_m_k": [0.156, 0.175, 0.165], "by_temperature_w_per_m_k": {"100 K": 0.156, "150 K": 0.162, "200 K": 0.164, "250 K": 0.165, "300 K": 0.165, "400 K": 0.166, "500 K": 0.166, "600 K": 0.167}, "notes_on_the_results": {"cautions": ["In this cell, some interpolated modes away from Γ are imaginary, and are left out."]}}, "run_times": ["r²SCAN+rVV10 relaxation, perturbation theory and Allen–Feldman sums in our DFT code (100 atoms): 932 s on 16 vCPUs (AMD EPYC)."]}